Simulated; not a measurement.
{"formula": "NaAg2PS4", "space_group": "I-42m", "property": "relaxed structure and formation energy", "method": {"name": "r²SCAN", "program": "dft", "known_error": "On compounds other than oxides and halides in our tests, it missed measured formation enthalpies by 0.06 eV per atom and volumes by 1.6% on average. Its competing phases and elements may have used any of our builds. Put on one zero, their energies agreed within 0.13 meV per atom in nine of ten, but about one magnetic run in fifty ended in another state."}, "notes": ["A learned potential took the relaxation's first steps, and DFT finished it. No distortion of lower symmetry was looked for, except any that an order of spins or orbitals brings, so the crystal may be unstable against one.", "The hull is built from a list of measured and predicted phases of these elements, in the same method. Most of those were relaxed by a learned potential and then loosely by DFT, which in a few left the potential's cell as it was.", "In our tests the cohesive energies of 22 transition metals missed by 0.4 eV per atom on average, and a compound carries its elements' errors in proportion.", "The formation energy is relative to bcc Na, fcc Ag, black P (measured enthalpies usually start from red P or else from white P, which lies higher) and orthorhombic S₈.", "Our list of phases has no other structure of this formula, so none was compared.", "r²SCAN puts Cu's and Ag's filled d levels too high, so such a compound's gap is typically 0.6 to 1.1 eV too narrow, and can close."], "values": {"formation_energy_eV_per_atom": -0.529, "energy_above_hull_meV_per_atom": 0, "cohesive_energy_eV_per_atom": 3.28, "band_gap_eV": 2.03, "gap_is_direct": false, "least_direct_gap_eV": 2.5, "density_g_per_cm3": 3.68, "volume_Å3_per_atom": 22.44, "magnetic_order": "none", "dimensions_of_bonding": 3, "is_polar": false, "nearest_neighbours_Å": {"P–S": 2.06, "Ag–S": 2.54, "Na–S": 2.87}, "neighbours": {"Na": "4 S at 2.87 Å [NaS₄, with angles of 99 and 133°]", "Ag": "4 S at 2.54 Å [AgS₄ tetrahedron, angles 104 to 121°]", "P": "4 S at 2.06 Å", "S": "1 P at 2.06 Å, 2 Ag at 2.54 Å and 1 Na at 2.87 Å"}, "shortest_distances_of_other_pairs_Å": {"Na–Ag": 3.89}, "lowest_mixture_of_other_formulas": [{"formula": "Ag3PS4", "space_group": "Pmn2_1", "share_of_atoms": 0.667, "formation_energy_eV_per_atom": -0.266, "structure_is_from": "the Materials Project"}, {"formula": "Na3PS4", "space_group": "P-42_1c", "share_of_atoms": 0.333, "formation_energy_eV_per_atom": -1.055, "structure_is_from": "the Materials Project"}], "energy_above_that_mixture_meV_per_atom": 0}, "structure": {"cell": {"a": 6.134, "c": 9.545}, "sites": [["Na", "2a", 0, 0, 0], ["Ag", "4d", 0, 0.5, 0.25], ["P", "2b", 0, 0, 0.5], ["S", "8i", 0.1968, 0.1968, 0.3801]], "relaxed_in": "r²SCAN", "before_relaxation": {"source": "a calculated one, made by putting other elements into a structure from the Materials Project or the Crystallography Open Database and relaxing it with the learned potential PET-OMat", "space_group": "I-42m", "cell": {"a": 6.151, "c": 9.684}, "sites": [["Na", "2a", 0, 0, 0], ["Ag", "4d", 0, 0.5, 0.25], ["P", "2b", 0, 0, 0.5], ["S", "8i", 0.1971, 0.1971, 0.3802]]}}, "notes_on_the_results": {"notes": ["Through its 4 S, Na shares corners with 8 Ag and 4 P. Through its 4 S, Ag shares corners with 4 Na, 4 Ag (Ag–S–Ag 117°) and 4 P. Through its 4 S, P shares corners with 4 Na and 8 Ag.", "The relaxed crystal is itself among the listed phases, one from Alexandria.", "No moments survive from a start with parallel spins.", "The band gap is indirect, from the zone-boundary point k = (0.5, 0.5, 0) to Γ. The least direct gap lies at Γ. Here k is in the reciprocal axes of the conventional cell."]}, "run_times": {"relaxation_and_ground_state": ["r²SCAN single point, 2 runs (8 atoms): 6 s (200 k-points) and 7 s (75 k-points, spin-polarised) on 4 vCPUs.", "r²SCAN relaxation (8 atoms, 75 k-points, 6 steps): 11 s on 4 vCPUs (Intel Xeon).", "r²SCAN single point with band energies, 2 runs (8 atoms, 75 k-points): 7 s (bands at 14 k-points) and 12 s (bands at 60 k-points) on 4 vCPUs (Intel Xeon).", "Together these used 2.9 vCPU-minutes."]}}